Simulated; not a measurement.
{"formula": "Mn4Pd4Pt5", "space_group": "I4/m", "property": "magnetic ground state among collinear orders", "method": {"name": "r²SCAN", "program": "dft", "known_error": "On metals of V to Ni other than oxides and halides in our tests, it told rightly whether a magnet has a net moment or is an antiferromagnet in 82 of 96, made strong magnets' net moments 14% too large on average, and gave moments to 13 of 22 that have no magnetic order. Its competing phases and elements may have used any of our builds. Put on one zero, their energies agreed within 0.13 meV per atom in nine of ten, but about one magnetic run in fifty ended in another state."}, "notes": ["The moments are spins alone, and a site's is that within a sphere whose radius is about 0.4 of its atom's shortest bond.", "A label such as Pt1 counts that element's sites, in the structure's order.", "The values with spin–orbit coupling rest on a further run, with no atom moved and the spins started along c. All the others leave it out.", "Plain r²SCAN's moments in the antiferromagnetic metals that we tested were about right where the measured ones are large, but 1 to 2 μB too high where those are about 2 μB or less. Plain r²SCAN also gives moments, small or large, to many metals that have no magnetic order."], "caution": "Some of these results are doubtful; see the notes after them.", "values": {"magnetic_order": "antiferromagnetic", "kind_of_order_is_decided_in_this_method": true, "net_moment_μB_per_formula_unit": 0.0, "site_moments_μB": {"Mn": [4.09, -4.09], "Pt1": [0.1, -0.1], "Pt2": [0.11, -0.11]}, "with_spin_orbit": {"sizes_of_spin_moments_μB": {"Mn": 4.07}}, "without_it_on_the_same_k_points": {"sizes_of_spin_moments_μB": {"Mn": 4.09}}, "list_of_orders": [{"order": "the ground state's order (spins opposed in all of the Mn–Mn pairs at 2.95 Å and none at 3.81 Å)", "energy_meV_per_magnetic_atom": -67}, {"order": "spins opposed in all of the Mn–Mn pairs at 2.95 Å and half at 3.81 Å", "energy_meV_per_magnetic_atom": -62}, {"order": "spins opposed in half of the Mn–Mn pairs at 2.95 Å and none at 3.81 Å", "energy_meV_per_magnetic_atom": -48}, {"order": "spins opposed in all of the Mn–Mn pairs at 2.95 Å and all at 3.81 Å", "energy_meV_per_magnetic_atom": -47}, {"order": "parallel spins", "energy_meV_per_magnetic_atom": 0}]}, "structure": {"cell": {"a": 9.952, "c": 3.912}, "sites": [["Mn", "8h", 0.1461, 0.2306, 0], ["Pd", "8h", 0.0828, 0.6161, 0], ["Pt", "2a", 0, 0, 0], ["Pt", "8h", 0.3063, 0.4508, 0]], "relaxed_in": "r²SCAN", "starting_structure": "a calculated one from the Alexandria database"}, "ground_state": {"method": "r²SCAN", "program": "dft", "energy_above_hull_meV_per_atom": 19}, "notes_on_the_results": {"notes": ["By their coarse meshes of k-points, the list's energies can be several meV off.", "Spins are opposed in all of the Mn–Mn pairs at 2.87 Å and in none at 3.84 Å. The spins form alternating (001) layers, 2.0 Å apart.", "This is the lowest state found from ten collinear starts. The list's distances and energies, per Mn, are from rougher runs with fewer k-points, on the structure relaxed from parallel spins. With the two compared states relaxed and with the full k-points, this state lies 76 meV per Mn below parallel spins. The list leaves out further states, from −42 up."]}}